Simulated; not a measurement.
{"formula": "W3MoS8", "space_group": "P-6m2", "property": "Pockels effect", "method": {"name": "r²SCAN perturbation theory for χ⁽²⁾, the Raman tensors and the Born charges, and r²SCAN+rVV10 finite displacements for the vibrations at Γ, in a clamped cell at 0 K and at low optical frequency", "program": "The DFT code, with our own scripts for combining those by Veithen, Gonze and Ghosez's formula", "known_error": "In our tests on three crystals whose gaps in r²SCAN are under 1.5 eV, CdSe's r was 0.9 times the measured one, GaAs's 1.4 times, and CuCl's had the wrong sign."}, "notes": ["r is in Voigt's notation, with x along a and z along c. Symmetry gives the entries that aren't listed, and all change sign in the inverted crystal.", "Each largest value is over all polarisations of the light and directions of the field. The field's sense, which isn't given, is the one that makes r positive, and its parts' signs follow that.", "A field E changes the refractive index n by −n³rE/2.", "The values leave out spin–orbit coupling."], "caution": "The crystal's structure or ground state is in some doubt; see the notes after the results.", "structure": {"cell": {"a": 3.171, "c": 24.954}, "sites": [["W", "1a", 0, 0, 0], ["W", "2h", "1/3", "2/3", 0.2503], ["Mo", "1b", 0, 0, 0.5], ["S", "2g", 0, 0, 0.1876], ["S", "2g", 0, 0, 0.3129], ["S", "2h", "1/3", "2/3", 0.0626], ["S", "2h", "1/3", "2/3", 0.4376]], "relaxed_in": "r²SCAN+rVV10", "starting_structure": "a calculated one from the Alexandria database"}, "values": {"largest_r_pm_per_V": 0.09, "largest_n3r_pm_per_V": 4.64, "largest_n3r_over_the_permittivity_along_the_field_pm_per_V": 0.35, "of_the_largest_r": {"light_polarised": "along a", "field": "at θ = 90° from z and φ = 90° from x", "electrons_part_pm_per_V": 0.11, "ions_part_pm_per_V": -0.02, "clamped_permittivity_along_the_field": 13.7, "vibrations_that_give_most": [{"frequency_cm-1": 384, "part_pm_per_V": -0.03, "kinetic_energy": "60% on S and 40% on Mo"}, {"frequency_cm-1": 356, "part_pm_per_V": 0.01, "kinetic_energy": "74% on S and 26% on W"}]}, "of_the_largest_n3r_over_the_permittivity": {"light_polarised": "along a", "field": "at θ = 56° from z and φ = 90° from x", "refractive_index": 3.682, "r_pm_per_V": 0.08, "electrons_part_pm_per_V": 0.09, "ions_part_pm_per_V": -0.01, "clamped_permittivity_along_the_field": 11.1, "vibrations_that_give_most": [{"frequency_cm-1": 384, "part_pm_per_V": -0.03, "kinetic_energy": "60% on S and 40% on Mo"}, {"frequency_cm-1": 356, "part_pm_per_V": 0.01, "kinetic_energy": "74% on S and 26% on W"}]}, "r_pm_per_V": {"r22": -0.09}, "electrons_parts_pm_per_V": {"r22": -0.11}, "ions_parts_pm_per_V": {"r22": 0.02}, "refractive_indices_for_light_polarised": {"across c": 3.682, "along c": 2.349}}, "ground_state": {"method": "r²SCAN+rVV10", "program": "dft", "energy_above_hull_meV_per_atom": 0, "magnetic_order": "none"}, "notes_on_the_results": {"notes": ["The electrons' response keeps r²SCAN's own gap, which is about 1.2 eV on its k-mesh, though a mesh can miss the band edges. The cell is clamped, as above its acoustic resonances, so the part that a piezoelectric strain adds is left out.", "The product n³r is largest for about the same light and field as r.", "The remaining notes are on the crystal's structure and ground state.", "The crystal's relaxation began in space group P3m1 with 12 atoms in the primitive cell, and ended within 0.03 Å of the higher symmetry of space group P-6m2.", "At its size, the gap in r²SCAN+rVV10 is typically 20 to 40% too narrow, by our tests, and can be under half the real one."]}, "run_times": {"this_property": ["r²SCAN DFPT Raman tensors and χ⁽²⁾ with their ground state (12 atoms, 49 k-points, 288-point k-mesh for the density and further k-points of its own for the field's response): 90 s on 16 vCPUs (AMD EPYC).", "r²SCAN+rVV10 finite-difference Γ-point phonons with their ground state (12 atoms, 162 k-points): 58 s on 16 vCPUs (AMD EPYC).", "r²SCAN DFPT permittivity and Born charges with their ground state (12 atoms, 162 k-points, further k-points of its own for the field's response): 23 s on 16 vCPUs (AMD EPYC).", "Together these used 46 vCPU-minutes."]}}